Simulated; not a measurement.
{"material": "amorphous In₅₆Sn₂₅Zn₁₄Ga₅ oxide", "family": "amorphous oxide semiconductors", "design": {"base": "In", "second": "Sn", "second_percent": 25, "third": "Zn", "third_percent": 14, "fourth": "Ga", "fourth_percent": 5}, "nominal_atomic_percent": {"Ga": 1.96, "In": 21.92, "O": 60.86, "Sn": 9.78, "Zn": 5.48}, "method": "One cell of this glass, which learned potentials quenched from the melt and DFT then relaxed. One cell's values scatter about the glass's. Springs kept the hot anions from pairing. So fast a quench leaves more disorder than a real glass has, and the composition may really crystallise or unmix. VASP then calculated the cells in r²SCAN+rVV10 at one k-point, without spin. A cell counts as relaxed if no force is over 0.15 eV/Å. A learned potential proposes how the ions follow a strain or a field, and directions in which it slides are pinned. That can leave one cell's modulus a fifth too high. The moduli are Voigt's averages, an upper bound. Neighbours are counted within 1.32 times the cation's usual distance to its three nearest anions, and their means are over the cations. The mean bond length averages each kind of bond's median. The formation energy is from the elements' crystals and molecules, whose runs had their own cutoff and k-meshes, with no correction. The electrons' responses are plain r²SCAN's. ε∞ is from our DFT code, by perturbation theory on a 3×3×3 mesh, with the cells as VASP had relaxed them. The ions' part of κ is VASP's, with Born charges from a finite field at one k-point. The spectrum is VASP's, of independent electrons on a 3×3×3 mesh, with the empty bands raised by HSE06's shift. Tauc's line is fitted where α is 30,000 to 200,000 per cm, and no gap is given where it ends well below the cells' lowest transitions. The index is at 633 nm, from our DFT code's ε∞, with that spectrum's dispersion.", "check_against_measurements": {"summary": "Against measurements on dense films and bulk glasses of oxides and oxynitrides, this method's mean error, and its root-mean-square error in a change, were: density 1% low and 5% (45 cases); Young's modulus 18% low and 21% (29 cases); index 1% high and 3% (34 cases); dielectric constant κ 3% low and 37% (76 cases); Tauc gap 13% low and 23% (31 cases, and 1 with no value). Over amorphous materials of all sorts, they were 1% high and 2% for 50 bond lengths, and 1% high and 13% for 53 coordination numbers. No formation energy or thermal conductivity was compared. Those cases had ε∞ from VASP's finite field at one k-point, so the index and κ with our DFT code's ε∞ haven't been compared with measurements.", "properties": {"density": {"bar": "met", "least_change_taken_as_resolved": "12%"}, "Young's modulus": {"bar": "missed, with an error in a change of 21% (23% among films), against a bar of 11% and 64% for predicting no change", "least_change_taken_as_resolved": "26%"}, "refractive index": {"bar": "missed, with an error in a change of 4.1% among films, against a bar of 3.5% and 19% for predicting no change", "least_change_taken_as_resolved": "7%"}, "dielectric constant κ": {"bar": "missed, with an error in a change of 37% (45% among films), against a bar of 15% and 90% for predicting no change", "least_change_taken_as_resolved": "57%"}, "mean bond length": {"bar": "missed, with an error in a change of 2.7% among films, against a bar of 2% and 22% for predicting no change", "least_change_taken_as_resolved": "4%"}, "mean coordination number": {"bar": "missed, with an error in a change of 13% (15% among films), against a bar of 10% and 69% for predicting no change", "least_change_taken_as_resolved": "17%"}}}, "atoms_in_the_cell": {"Ga": 2, "In": 22, "O": 61, "Sn": 10, "Zn": 5}, "density_g_per_cm3": 6.858, "youngs_modulus_gpa": 127.827, "mean_coordination": 5.59, "mean_bond_length_angstrom": 2.12, "formation_energy_ev_per_atom": -1.771, "static_dielectric_constant": 15.945, "refractive_index": 2.209, "bulk_modulus_gpa": 126.417, "shear_modulus_gpa": 48.002, "electronic_dielectric_constant": 4.556, "hse06_gap_between_levels_at_gamma_ev": 2.001, "failures": [], "structure_from_the_learned_potential": {"cubic_cell_side_angstrom": 10.778, "positions_angstrom": {"Ga": [[8.911, 0.565, 0.827], [7.12, 7.796, 7.593]], "In": [[2.806, 7.27, 6.842], [3.823, 5.317, 4.155], [9.482, 3.763, 0.538], [3.487, 1.871, 4.001], [0.85, 5.004, 4.21], [4.193, 7.645, 1.176], [6.544, 3.184, 2.152], [1.353, 4.522, 9.065], [6.962, 3.67, 8.839], [1.921, 10.645, 6.148], [8.577, 5.646, 3.284], [2.777, 9.656, 9.454], [3.452, 3.274, 6.837], [10.292, 8.227, 5.745], [10.192, 7.701, 9.096], [0.097, 0.359, 9.365], [6.701, 2.482, 5.359], [9.059, 5.276, 6.485], [8.914, 8.474, 2.007], [6.782, 9.069, 10.569], [2.847, 8.636, 3.909], [1.398, 2.024, 1.081]], "O": [[0.826, 4.133, 0.361], [2.009, 0.238, 0.186], [9.168, 9.174, 4.166], [2.199, 6.67, 4.856], [10.197, 4.262, 2.702], [5.003, 4.636, 2.486], [6.912, 1.613, 9.412], [7.4, 6.112, 5.109], [0.419, 1.111, 5.568], [8.866, 10.466, 9.9], [7.399, 10.272, 1.425], [8.506, 7.762, 10.669], [8.491, 4.702, 9.716], [2.132, 8.058, 1.694], [4.38, 0.097, 8.822], [6.195, 6.208, 8.05], [10.134, 3.605, 5.24], [2.239, 5.274, 2.487], [8.86, 7.164, 7.528], [5.019, 3.782, 5.414], [3.241, 5.94, 0.178], [5.64, 1.698, 3.547], [6.641, 8.609, 6.023], [2.451, 3.772, 4.926], [8.96, 9.916, 6.81], [3.649, 7.858, 8.78], [10.057, 6.28, 4.883], [7.531, 3.849, 6.837], [4.465, 7.458, 3.19], [10.259, 6.845, 2.059], [3.146, 5.295, 7.962], [10.545, 4.446, 7.675], [6.764, 9.341, 8.55], [2.967, 2.668, 2.222], [0.781, 7.835, 7.314], [3.103, 2.905, 10.346], [6.595, 0.63, 6.53], [3.554, 10.591, 3.161], [10.121, 10.145, 1.752], [5.771, 7.122, 10.655], [1.621, 10.723, 8.114], [9.557, 1.597, 8.081], [1.716, 2.754, 7.906], [4.882, 9.572, 0.74], [5.045, 2.918, 8.117], [10.323, 1.762, 0.063], [4.768, 6.589, 5.584], [1.042, 9.379, 4.621], [8.398, 1.202, 4.619], [0.714, 6.356, 9.937], [7.73, 3.654, 3.895], [3.584, 1.242, 5.968], [6.235, 9.688, 3.843], [8.421, 2.129, 1.741], [0.319, 1.581, 2.922], [7.333, 7.303, 2.696], [3.501, 9.204, 6.044], [0.619, 9.109, 9.99], [5.391, 4.432, 10.312], [5.376, 1.712, 0.947], [7.801, 4.781, 1.471]], "Sn": [[0.008, 2.572, 6.84], [4.571, 6.072, 9.287], [7.731, 10.182, 5.191], [6.157, 7.601, 4.344], [4.781, 1.789, 9.765], [9.474, 2.568, 3.575], [7.93, 0.308, 8.191], [1.125, 6.233, 1.111], [5.441, 0.03, 2.29], [3.726, 4.134, 1.051]], "Zn": [[6.04, 5.237, 6.277], [4.781, 10.577, 6.881], [1.068, 9.562, 1.086], [10.658, 10.66, 3.742], [7.482, 6.051, 0.069]]}}, "structure_relaxed_by_dft": {"cubic_cell_side_angstrom": 10.767, "positions_angstrom": {"Ga": [[8.907, 0.566, 0.82], [7.118, 7.793, 7.601]], "In": [[2.815, 7.26, 6.834], [3.823, 5.306, 4.159], [9.469, 3.769, 0.527], [3.462, 1.851, 3.997], [0.843, 5.001, 4.206], [4.198, 7.611, 1.186], [6.53, 3.186, 2.128], [1.369, 4.51, 9.066], [6.963, 3.674, 8.828], [1.935, 10.626, 6.141], [8.552, 5.642, 3.288], [2.807, 9.642, 9.473], [3.446, 3.266, 6.826], [10.282, 8.212, 5.74], [10.194, 7.708, 9.081], [0.12, 0.363, 9.349], [6.682, 2.478, 5.342], [9.047, 5.265, 6.491], [8.887, 8.475, 2.008], [6.75, 9.064, 10.552], [2.822, 8.613, 3.894], [1.386, 2.031, 1.084]], "O": [[0.824, 4.134, 0.371], [2.015, 0.248, 0.194], [9.145, 9.15, 4.166], [2.184, 6.658, 4.847], [10.187, 4.265, 2.693], [4.995, 4.638, 2.479], [6.913, 1.616, 9.403], [7.381, 6.115, 5.113], [0.439, 1.111, 5.555], [8.878, 10.455, 9.876], [7.376, 10.262, 1.418], [8.496, 7.777, 10.653], [8.494, 4.712, 9.689], [2.135, 8.047, 1.703], [4.39, 0.101, 8.82], [6.204, 6.191, 8.053], [10.113, 3.596, 5.23], [2.245, 5.269, 2.475], [8.863, 7.163, 7.517], [5.01, 3.785, 5.4], [3.237, 5.932, 0.165], [5.619, 1.697, 3.538], [6.627, 8.61, 6.028], [2.431, 3.757, 4.929], [8.956, 9.902, 6.811], [3.661, 7.843, 8.773], [10.038, 6.268, 4.881], [7.531, 3.825, 6.827], [4.458, 7.439, 3.197], [10.238, 6.848, 2.062], [3.153, 5.281, 7.949], [10.57, 4.459, 7.65], [6.751, 9.353, 8.54], [2.961, 2.662, 2.223], [0.793, 7.816, 7.302], [3.081, 2.916, 10.327], [6.597, 0.636, 6.523], [3.54, 10.568, 3.159], [10.106, 10.141, 1.76], [5.771, 7.104, 10.644], [1.64, 10.675, 8.108], [9.556, 1.602, 8.055], [1.721, 2.727, 7.912], [4.847, 9.552, 0.738], [5.044, 2.923, 8.097], [10.31, 1.773, 0.046], [4.75, 6.589, 5.604], [1.029, 9.365, 4.62], [8.388, 1.195, 4.597], [0.71, 6.348, 9.925], [7.708, 3.655, 3.881], [3.593, 1.236, 5.967], [6.222, 9.681, 3.841], [8.405, 2.132, 1.733], [0.318, 1.589, 2.917], [7.311, 7.3, 2.702], [3.509, 9.183, 6.025], [0.635, 9.098, 9.996], [5.384, 4.4, 10.31], [5.363, 1.704, 0.937], [7.789, 4.784, 1.46]], "Sn": [[0.025, 2.576, 6.825], [4.573, 6.054, 9.28], [7.723, 10.174, 5.188], [6.138, 7.601, 4.354], [4.769, 1.807, 9.75], [9.458, 2.568, 3.565], [7.931, 0.32, 8.183], [1.114, 6.238, 1.111], [5.425, 0.028, 2.284], [3.701, 4.136, 1.059]], "Zn": [[6.032, 5.226, 6.282], [4.793, 10.542, 6.876], [1.068, 9.559, 1.1], [10.643, 10.657, 3.75], [7.496, 6.062, 0.063]]}}, "run_times": ["r²SCAN response to a field in our DFT code, 4 runs (99 to 102 atoms): 29 to 33 s each on one H100."]}